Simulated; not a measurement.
{"formula": "K3SbS4", "space_group": "Cmc2_1", "property": "the electronic and static permittivities, Born charges and optical vibrations at Γ", "method": {"name": "the dielectric response, starting from the crystal as relaxed in revPBE+D3", "program": "our DFT code", "run_in": "revPBE+D3", "as_run": ["Our DFT code calculated the response to a field and the vibrations at Γ by perturbation theory in revPBE+D3, for the relaxed crystal."], "by_quantity": ["birefringence: revPBE+D3, of the electrons alone, at long wavelengths; in size", "refractive index: revPBE+D3, of the electrons alone, at long wavelengths"], "in_general": "Perturbation theory gives the electronic permittivity and, except in most magnets, the Born charges. Where it can't take the ground state's functional, another stands in. Harmonic vibrations give the ions' part. Against measurements, r²SCAN's electronic permittivity was typically 5% off (HSE06's 2%), at worst 31% high or 66% low, and the top frequency 3%. Across 120 crystals, r²SCAN's static permittivity was typically 4% off below 20, and 21% above. Our DFT code gives the electrons' response and force constants. A repeat uses VASP. Our own scripts take slopes where runs give only forces or Berry phases, impose symmetry and sum rules, find the modes, and apply Gonze and Lee's formulas."}, "notes": ["Our DFT code calculated the response to a field and the vibrations at Γ by perturbation theory in revPBE+D3, for the relaxed crystal."], "structure": {"cell": {"a": 10.557, "b": 11.091, "c": 7.612}, "sites": [["K", "4a", 0, 0.2116, 0], ["K", "8b", 0.2292, 0.4774, 0.0108], ["Sb", "4a", 0, 0.2529, 0.5008], ["S", "4a", 0, 0.067, 0.3462], ["S", "4a", 0, 0.4154, 0.2983], ["S", "8b", 0.1825, 0.2651, 0.6802]], "relaxed_in": "revPBE+D3", "starting_structure": "a measured one from the Crystallography Open Database"}, "values": {"electronic_permittivity": 3.99, "static_permittivity": 7.3, "refractive_index": 1.999, "birefringence": 0.021, "lowest_optical_vibration_at_Γ_in_cm⁻¹": 25, "highest_vibration_at_Γ_without_the_longitudinal_shift_in_cm⁻¹": 365, "highest_vibration_at_Γ_with_the_longitudinal_shift_in_cm⁻¹": 375}, "notes_on_the_results": {"notes": ["Electronic permittivity ε∞, with the ions held: 4.04 along a, 3.95 along b and 3.99 along c, with a mean of 3.99. Well below the gap and above the vibrations, the mean gives a refractive index of 1.999, and the birefringence is 0.021.", "Born charges in e, as means over directions: K1 +1.20 (principal values +1.07, +1.11 and +1.43), K2 +1.20 (principal values +1.08, +1.09 and +1.44), Sb +2.85, S1 −1.66 (principal values −2.18, −1.44 and −1.36), S2 −1.64 (principal values −2.17, −1.39 and −1.36), S3 −1.58 (principal values −2.04, −1.38 and −1.32). For a shift and a field along c they are +1.42, +1.09, +2.85, −1.48, −1.82 and −1.58.", "Static permittivity, with the ions free and the cell held: 7.59 along a, 6.95 along b and 7.38 along c, with a mean of 7.31. Of the 3.31 that the ions add to the mean, 0.51 comes from the vibration at 72 cm⁻¹ (kinetic energy 78% K and 14% Sb), 0.49 from that at 200 cm⁻¹ (66% S and 28% K) and 0.44 from that at 202 cm⁻¹ (66% S and 29% K). The lowest vibration that adds 0.1 or more is at 42 cm⁻¹ (65% K, 24% S and 11% Sb), and adds 0.14. The polar vibrations' mean frequency, weighted by what each adds and taken over inverse squares, is 99 cm⁻¹.", "Optical vibrations at Γ, without the longitudinal shift, run from 25 to 365 cm⁻¹, and number 45. The lowest one's kinetic energy is 77% K and 21% S, and the highest one's 72% S and 27% Sb. With the field that a long polar wave brings, the highest frequency in any direction is 375 cm⁻¹."]}, "run_times": {"this_calculation": ["Our DFT code, revPBE+D3 DFPT Γ-point phonons, permittivity and Born charges with their ground state (16 atoms, 32 k-points, 32-point k-mesh for the density and further k-points of its own for the field's response): 32 s on 16 vCPUs (AMD EPYC)."]}}